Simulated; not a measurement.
{"formula": "CaFeRuB2", "space_group": "I-4m2", "property": "plasma frequency and Fermi velocity", "method": {"name": "r²SCAN", "program": "Our DFT code and BoltzTraP2 26.3.1", "known_error": "In our tests on 28 metals, its plasma frequencies missed the measured ones by 13% in the median and were mostly too high, most of all in the magnets Fe and FeSn, at 1.7 and 2.6 times the measured."}, "notes": ["BoltzTraP2 interpolated the bands from 1724 irreducible k-points. The sums over the Fermi surface are at 300 K, without spin–orbit coupling. The plasma frequency is Drude's, unscreened. All electrons are taken to have one mean free path λ, which isn't calculated. Correlations that make electrons heavier are left out.", "These are the figures of the magnetic order that is given, and can change much with that order.", "The remaining notes are on the crystal's structure and ground state.", "r²SCAN puts the magnetic metals Cr, Fe and Co too low in energy beside many of their compounds, so one that has been made can seem unstable, most of all where that element is among its competing phases.", "r²SCAN can give a metal moments that are too large, or that the real one lacks, and can choose the wrong order."], "structure": {"cell": {"a": 3.772, "c": 10.093}, "sites": [["Ca", "2a", 0, 0, 0], ["Fe", "2c", 0, 0.5, 0.25], ["Ru", "2d", 0, 0.5, 0.75], ["B", "4e", 0, 0, 0.3294]], "relaxed_in": "r²SCAN", "starting_structure": "a calculated one from the Alexandria database"}, "values": {"plasma_frequency_eV": 2.5, "rms_fermi_velocity_1e5_m_per_s": 4.15, "resistivity_times_mean_free_path_1e-16_ohm_m2": 33.7, "lowest_plasma_frequency_eV": 0.52, "highest_plasma_frequency_eV": 3.04, "resistivity_times_mean_free_path_along_best_axis_1e-16_ohm_m2": 22.9, "resistivity_times_mean_free_path_along_worst_axis_1e-16_ohm_m2": 525, "spin_polarisation_of_current_percent": -73}, "ground_state": {"method": "r²SCAN", "program": "our DFT code", "energy_above_hull_meV_per_atom": 58, "magnetic_order": "ferromagnetic"}, "repeats": [{"of": "a sum over the Fermi surface", "report": ["Fermi surface at 300 K, on the structure that our DFT code relaxed, by BoltzTraP2 on VASP's bands in r²SCAN without spin–orbit coupling.", "The plasma frequency is 3.02 eV in the ab plane and 0.52 along c, with a root mean square of 2.48. The root-mean-square velocity is 4.13 × 10⁵ m/s.", "With one mean free path for all electrons, the resistivity times that path is 23.2 × 10⁻¹⁶ Ω m² in the ab plane and 537 along c, with a harmonic mean of 34.1.", "The mean plasma frequency is 0.87 eV for the majority spin and 2.33 eV for the minority spin, which add in squares. In this sum the two have 0.03 and 0.17 states per eV and atom, with root-mean-square velocities of 3.94 and 4.16 × 10⁵ m/s. With one relaxation time, the current's spin polarisation is 76%, in favour of the minority spin.", "Each run chooses its own uniform k-mesh, which here has 23,328 points, so part of any difference from another run may be the mesh's."], "run_times": {"this_calculation": ["BoltzTraP2, band interpolation and Boltzmann transport, 4 runs (5 atoms, 6 bands): from 7 s (100 irreducible k-points) to 24 s (1,724 irreducible k-points) on 4 vCPUs (AMD EPYC), summing to 47 s."]}}], "notes_on_the_results": {"notes": ["The plasma frequency is 3.04 eV in the ab plane and 0.52 along c, with a root mean square of 2.50.", "The resistivity times λ is 22.9 × 10⁻¹⁶ Ω m² in the ab plane and 525 along c, with a harmonic mean of 33.7.", "The mean plasma frequency is 0.92 eV for the majority spin and 2.33 eV for the minority spin, which add in squares. In these sums the two spins have 0.03 and 0.17 states per eV and atom, with root-mean-square velocities of 4.03 and 4.17 × 10⁵ m/s. With one relaxation time, the current's spin polarisation is 73%, in favour of the minority spin."]}, "run_times": {"this_property": ["Our DFT code, r²SCAN single point with band energies (5 atoms, 1,200 k-points, bands at 100 k-points, spin-polarised): 34 s on 4 vCPUs (AMD EPYC).", "Our DFT code, r²SCAN single point with band energies, 7 runs (5 atoms, 1,200 k-points, spin-polarised): from 13 s (bands at 264 k-points) to 20 s (bands at 862 k-points) on 16 vCPUs (AMD EPYC), summing to 1.9 min.", "BoltzTraP2, band interpolation and Boltzmann transport, 4 runs (5 atoms): from 7 s (6 bands, 100 irreducible k-points) to 28 s (7 bands, 1,724 irreducible k-points) on 4 vCPUs (AMD EPYC), summing to 49 s.", "Together these used 36 vCPU-minutes."]}}